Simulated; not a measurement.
{"formula": "CsInSnBr4", "space_group": "I4mm", "property": "effective masses", "method": {"name": "r²SCAN+rVV10 without spin–orbit coupling or phonons, as the bare bands' conductivity masses, averaged over each edge's carriers at 300 K", "program": "The DFT code and BoltzTraP2 26.3.1", "known_error": "In our tests against HSE06 with spin–orbit coupling, r²SCAN's mean masses were 8% off for the electrons of 12 semiconductors and 13% off for the holes of nine, which were mostly too light."}, "notes": ["A carrier's mass is the harmonic mean over directions.", "The distance to the next band is the least at one k-point, among the states within 0.1 eV of the edge.", "Spin–orbit coupling on its heavy atoms can change the masses markedly.", "Values are capped at 50 mₑ. A heavier mass is only rough, and the interpolation's noise can make it far too light.", "Coordinates of k are in the reciprocal axes of the conventional cell.", "The remaining notes are on the crystal's structure and ground state.", "The gap of a halide in r²SCAN+rVV10 is typically 25 to 35% too narrow, by our tests.", "With spin–orbit coupling a gap in r²SCAN+rVV10 is usually too narrow, so it needn't be nearer the real one than the gap without."], "structure": {"cell": {"a": 5.73, "c": 17.138}, "sites": [["Cs", "2a", 0, 0, 0], ["In", "2a", 0, 0, 0.2802], ["Sn", "2a", 0, 0, 0.6387], ["Br", "2a", 0, 0, 0.4484], ["Br", "2a", 0, 0, 0.7987], ["Br", "4b", 0, 0.5, 0.1392]], "relaxed_in": "r²SCAN+rVV10", "starting_structure": "a calculated one from the Alexandria database"}, "values": {"electron_mass_mₑ": 0.28, "electron_masses_by_direction_mₑ": {"in the ab plane": 0.19, "along c": 15}, "electron_density_of_states_mass_mₑ": 1.0, "effective_density_of_conduction_states_at_300_K_per_cm3": 2.6e+19, "conduction_bottom_at": "zone-boundary point k = (0.5, 0.5, 0)", "distance_to_the_next_conduction_band_eV": 0.0, "hole_mass_mₑ": 0.17, "hole_masses_by_direction_mₑ": {"in the ab plane": 0.12, "along c": "over 50"}, "hole_density_of_states_mass_mₑ": 0.61, "effective_density_of_valence_states_at_300_K_per_cm3": 1.2e+19, "valence_top_at": "zone-boundary point k = (0.5, 0.5, 0.5)", "distance_to_the_next_valence_band_eV": 1.98}, "ground_state": {"method": "r²SCAN+rVV10", "program": "dft", "energy_above_hull_meV_per_atom": 113, "magnetic_order": "none"}, "notes_on_the_results": {"notes": ["The valence band comes within 0.02 eV of its top at the zone-boundary point k = (0.5, 0.5, 0) too.", "Holes, whose edge lies at the zone-boundary point k = (0.5, 0.5, 0.5): 0.12 mₑ in the ab plane and 79 along c, with a harmonic mean of 0.17. Their band comes within 0.02 eV of that edge at the zone-boundary point k = (0.5, 0.5, 0), where the gap counts as direct. Their density-of-states mass, with all bands and valleys, is 0.61 mₑ. At the edge's own wavevector, the next band lies 2.08 eV lower. Among the states within 0.1 eV of the edge, that vertical distance falls to about 1.98 eV."]}, "run_times": {"this_property": ["r²SCAN+rVV10 single point with band energies, 2 runs (7 atoms, 32 k-points): 16 s (bands at 27 k-points) and 26 s (bands at 64 k-points) on 4 vCPUs (Intel Xeon).", "r²SCAN+rVV10 single point with band energies, 4 runs (7 atoms, 32 k-points): from 13 s (bands at 257 k-points) to 23 s (bands at 320 k-points) on 16 vCPUs (Intel Xeon), summing to 71 s.", "BoltzTraP2, band interpolation and Boltzmann transport (7 atoms, 3 bands, 486 irreducible k-points): 8 s on 4 vCPUs (AMD EPYC).", "Together these used 22 vCPU-minutes."]}}